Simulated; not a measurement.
{"formula": "C2H4N8O2Rb2", "space_group": "P2_1/c", "property": "spin–orbit splittings at the band edges", "method": {"name": "r²SCAN with spin–orbit coupling", "program": "dft", "known_error": "In our tests on 11 semiconductors with no atom heavier than tellurium, r²SCAN's split-off energies were typically 5% under the measured ones (in Carrier and Wei, arXiv:cond-mat/0403409), while its gaps are usually too narrow, and its spin splittings have had only one test against measurement (Sakano et al., arXiv:1205.3005)."}, "notes": ["The bands, and so the gap, were made self-consistent with spin–orbit coupling, with no atom moved.", "The crystal has an inversion, which with time reversal keeps every level twofold, so no band's spins are split.", "Coordinates of k are in the reciprocal axes of the conventional cell.", "The remaining notes are on the crystal's structure and ground state.", "The gap in r²SCAN+rVV10 is typically 20 to 30% too narrow, by our tests."], "values": {"r²SCAN_gap_without_the_coupling_eV": 4.44, "r²SCAN_gap_with_the_coupling_eV": 4.44, "valence_top_at": "near k = (0.5, 0, −0.33)", "conduction_bottom_at": "Γ", "valence_spin_splitting_meV": 0, "valence_spin_splitting_coefficient_α_eV_Å": 0, "conduction_spin_splitting_meV": 0, "conduction_spin_splitting_coefficient_α_eV_Å": 0}, "structure": {"cell": {"a": 4.022, "b": 11.275, "c": 9.84, "beta": 92.63}, "sites": [["Rb", "4e", 0.2357, 0.0962, 0.1706], ["C", "4e", 0.0856, 0.5559, 0.994], ["O", "4e", 0.2731, 0.0903, 0.8703], ["N", "4e", 0.1039, 0.617, 0.8778], ["N", "4e", 0.2467, 0.6115, 0.0976], ["N", "4e", 0.2832, 0.7131, 0.9114], ["N", "4e", 0.3665, 0.7096, 0.042], ["H", "4e", 0.1515, 0.1059, 0.7832], ["H", "4e", 0.405, 0.1626, 0.8886]], "relaxed_in": "r²SCAN+rVV10", "starting_structure": "a calculated one from the Materials Cloud three-dimensional crystals database, as copied in the data set Massive Atomic Diversity"}, "ground_state": {"method": "r²SCAN+rVV10", "program": "dft", "energy_above_hull_meV_per_atom": 162, "magnetic_order": "none"}, "notes_on_the_results": {"notes": ["Without the coupling, neither edge is a threefold level that lies clear of the other bands, so no split-off energy is given."]}, "run_times": {"this_property": ["r²SCAN single point (36 atoms, 20 k-points): 16 s on 4 vCPUs (AMD EPYC).", "r²SCAN single point (36 atoms, 84 k-points): 13 s on 16 vCPUs (AMD EPYC).", "r²SCAN single point with band energies, 2 runs (36 atoms, 20 k-points): 11 s (bands at 15 k-points) and 21 s (bands at 67 k-points) on 16 vCPUs (AMD EPYC).", "r²SCAN+SOC single point with band energies (36 atoms, 20 k-points, with a search for the band edges over many further k-points): 26 s on 16 vCPUs (AMD EPYC).", "Together these used 20 vCPU-minutes."]}}